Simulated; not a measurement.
{"material": "amorphous Fe₄₆Co₃₅Hf₁₀Zr₉", "nominal_atomic_percent": {"Co": 35.0, "Fe": 46.0, "Hf": 10.0, "Zr": 9.0}, "how_its_cells_were_made": "The learned potential PET-OMat-S 1.0 cooled 4 melts of about 100 atoms (starting temperature 1800 to 2000 K) at 14 to 15 K/ps, with its pressure corrected to DFT's, to 45% of their starting temperature, and then to 300 K in a few ps. VASP, in r²SCAN at one k-point, with collinear spin from a ferromagnetic start, then relaxed each glass's atoms and volume at 0 K. So fast a quench leaves more disorder than a real glass has, and the composition may really crystallise or unmix.", "cell": "Number 4 of 4. One cell's values scatter about the glass's.", "atoms_in_the_cell": {"Co": 36, "Fe": 47, "Hf": 10, "Zr": 9}, "structure": {"method": "A learned potential's quench, relaxed in r²SCAN by VASP.", "cubic_cell_side_angstrom": 11.093, "positions_angstrom": {"Co": [[5.9, 10.78, 8.96], [3.19, 3.17, 1.48], [5.73, 8.49, 8.22], [9.22, 9.57, 0.32], [4.0, 3.19, 10.3], [9.7, 2.27, 1.08], [10.78, 10.6, 9.59], [3.84, 1.28, 8.62], [2.28, 5.4, 2.09], [9.68, 4.43, 5.11], [9.15, 5.26, 9.6], [2.55, 9.77, 1.0], [0.82, 3.01, 1.24], [10.32, 10.76, 7.2], [2.17, 10.63, 10.02], [5.49, 3.21, 1.37], [7.26, 9.11, 1.73], [0.15, 9.92, 2.39], [4.95, 9.84, 1.92], [3.3, 7.4, 8.22], [7.62, 3.25, 5.88], [2.58, 7.11, 4.13], [10.2, 8.66, 6.22], [8.94, 0.7, 10.49], [1.94, 1.82, 10.49], [7.05, 8.54, 10.46], [8.57, 2.87, 9.81], [8.7, 4.29, 0.74], [8.38, 5.37, 6.84], [2.67, 4.73, 4.71], [5.24, 6.97, 9.94], [10.36, 3.47, 3.05], [7.2, 3.76, 8.06], [3.63, 9.84, 8.33], [5.79, 7.26, 1.14], [4.99, 10.75, 4.41]], "Fe": [[6.92, 10.8, 0.01], [7.53, 7.28, 3.12], [6.09, 1.98, 9.6], [6.18, 10.3, 6.57], [3.65, 7.67, 1.97], [3.12, 2.62, 6.09], [10.82, 3.44, 10.25], [10.52, 1.68, 8.65], [6.97, 9.82, 4.03], [11.0, 10.51, 4.73], [8.19, 6.7, 0.48], [1.67, 9.38, 5.97], [6.73, 5.22, 1.91], [6.27, 0.66, 2.44], [7.58, 6.86, 8.87], [4.24, 5.34, 0.7], [1.27, 7.64, 2.05], [9.54, 6.74, 4.84], [10.06, 3.94, 7.72], [7.03, 1.1, 4.94], [2.22, 0.94, 1.91], [3.26, 5.19, 6.84], [0.82, 3.51, 5.69], [1.75, 3.12, 3.44], [3.59, 11.02, 6.18], [9.93, 7.59, 10.13], [9.08, 5.47, 2.8], [0.5, 5.77, 9.17], [8.57, 10.46, 5.7], [5.37, 1.51, 6.76], [5.3, 8.22, 3.58], [9.75, 6.94, 7.74], [0.42, 8.13, 4.18], [2.01, 4.43, 10.86], [5.32, 3.7, 5.53], [0.43, 5.59, 3.62], [1.86, 1.02, 4.75], [0.16, 0.54, 0.52], [7.31, 2.02, 0.65], [7.27, 5.41, 4.67], [0.18, 1.22, 2.99], [4.71, 3.47, 8.04], [3.65, 5.33, 9.26], [9.89, 7.78, 2.06], [4.66, 9.2, 10.63], [0.44, 9.06, 0.2], [9.21, 8.97, 3.94]], "Hf": [[7.91, 1.23, 7.71], [4.32, 2.01, 3.68], [1.52, 0.62, 7.51], [10.92, 5.63, 0.79], [2.68, 9.77, 3.58], [5.69, 5.82, 7.3], [4.4, 0.82, 0.33], [8.51, 9.46, 8.56], [8.85, 0.15, 2.48], [1.8, 3.5, 8.34]], "Zr": [[6.41, 4.66, 10.3], [7.42, 7.93, 5.98], [0.81, 8.66, 8.38], [9.94, 1.78, 5.4], [4.08, 8.18, 5.99], [4.74, 5.5, 3.55], [7.62, 3.08, 3.23], [0.9, 6.31, 6.33], [2.44, 7.28, 10.7]]}}, "density": {"method": "The volume that VASP's r²SCAN gave after the learned potential's quench.", "known_error": "Against 31 measured amorphous metals it was 3% high on average, and its root-mean-square error in a change was 9%.", "g_per_cm3": 8.94}}